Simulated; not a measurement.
{"formula": "Na3LiNiRuO6", "space_group": "C2", "property": "band gap", "method": {"name": "HSE06, without phonons or spin–orbit coupling", "program": "dft", "known_error": "In our tests on 44 magnetic insulators of 3d metals, HSE06 missed the measured gap, mostly an edge of absorption, by 0.7 eV on average, and was usually too wide."}, "notes": ["Whether the gap is direct is judged in the zone of the magnetic cell, which is twice as large as the crystal's primitive cell and folds its bands.", "An atomic sphere holds only a third to three quarters of a 4d or 5d ion's spin.", "The remaining notes are on the crystal's structure and ground state.", "r²SCAN+U can choose the wrong magnetic order, or give one to a crystal that really has none."], "caution": "Some of these results are doubtful; see the notes after them.", "structure": {"cell": {"a": 5.256, "b": 8.861, "c": 5.573, "beta": 109.28}, "sites": [["Na", "2a", 0, 0, 0], ["Na", "2a", 0, 0.3185, 0], ["Na", "2a", 0, 0.6638, 0], ["Li", "2b", 0, 0.1593, 0.5], ["Ni", "2b", 0, 0.8243, 0.5], ["Ru", "2b", 0, 0.4878, 0.5], ["O", "4c", 0.2089, 0.6599, 0.7008], ["O", "4c", 0.2304, 0.3375, 0.7137], ["O", "4c", 0.2553, 0.4809, 0.3074]], "relaxed_in": "r²SCAN+U (U = 2.4 eV on Ni)", "starting_structure": "a calculated one from the Open Quantum Materials Database"}, "values": {"band_gap_eV": 2.37, "gap_type": "indirect", "least_direct_gap_eV": 2.46, "sizes_of_the_largest_moments_within_atomic_spheres_μB": {"Ru": 1.63, "Ni": 0.98, "O": 0.23}}, "ground_state": {"method": "r²SCAN+U", "program": "dft", "energy_above_hull_meV_per_atom": 12, "band_gap_eV": 0.86, "magnetic_order": "antiferromagnetic"}, "notes_on_the_results": {"notes": ["HSE06 can hold up moments and open a false gap in a compound of a 4d or 5d metal that is really a metal, as many ruthenates and molybdates are.", "The remaining notes are on the crystal's structure and ground state.", "The ground state leaves out spin–orbit coupling, which is strong on Ru, and can change or remove the moments, and with them the order and any gap."]}, "run_times": {"this_property": ["HSE06 single point with band energies (24 atoms, 36 k-points, bands at 7 k-points, spin-polarised): 62 s on 16 vCPUs (Intel Xeon)."]}}